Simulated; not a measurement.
{"formula": "BiGaTeO6", "space_group": "P-31c", "property": "band gap", "method": {"name": "HSE06, without phonons or spin–orbit coupling, but for the values that name the coupling", "program": "dft", "known_error": "In our tests on 56 compounds of Tl, Pb or Bi, HSE06 without spin–orbit coupling missed the measured gap by 0.5 eV on average, and was usually too wide."}, "notes": ["HSE06's band edges were sought on its k-mesh, at points where the ground state's bands lie at or near their edges, and where its own levels pointed to a narrower gap. So a place that symmetry doesn't fix is usually taken from those bands, and is only rough.", "The change that spin–orbit coupling makes to the gap is from HSE06 made self-consistent with it.", "In our tests on 16 gaps under 4 eV, HSE06 with the coupling was 0.2 eV narrower than measured on average, and it can be 1 eV narrower in an ionic crystal.", "Coordinates of k are in the reciprocal axes of the conventional cell."], "structure": {"cell": {"a": 5.164, "c": 10.015}, "sites": [["Bi", "2b", 0, 0, 0], ["Ga", "2c", "1/3", "2/3", 0.25], ["Te", "2d", "2/3", "1/3", 0.25], ["O", "12i", 0.0075, 0.3743, 0.6427]], "relaxed_in": "r²SCAN", "starting_structure": "a calculated one from the Alexandria database"}, "values": {"band_gap_eV": 3.53, "gap_type": "indirect", "valence_top_at": "near k = (0.33, 0.33, 0.33)", "conduction_bottom_at": "Γ", "least_direct_gap_eV": 3.94, "least_direct_gap_at": "Γ", "band_gap_with_spin_orbit_eV": 3.07, "least_direct_gap_with_spin_orbit_eV": 3.34}, "measured": ["Measured on BiGaTeO6 (P312): band gap 3.49 eV (298 K, UV-vis diffuse reflectance)."], "ground_state": {"method": "r²SCAN", "program": "dft", "energy_above_hull_meV_per_atom": 0, "band_gap_eV": 2.78, "band_gap_with_spin_orbit_eV": 2.38, "magnetic_order": "none"}, "run_times": {"this_property": ["HSE06 single point with band energies, 2 runs (18 atoms): 22 s (48 k-points, bands at 2 k-points) and 23 s (32 k-points, bands at 1 k-point) on 16 vCPUs (AMD EPYC).", "HSE06+SOC single point with band energies (18 atoms, 32 k-points, bands at 1 k-point): 1.8 min on 32 vCPUs (AMD EPYC).", "Together these used 71 vCPU-minutes."]}}